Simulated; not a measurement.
{"formula": "LiTbSe2", "space_group": "R-3m", "property": "point defect", "of": {"defect": "interstitial Se"}, "method": {"name": "r²SCAN supercell at one k-point, searched from several starting structures in PBEsol, corrected for its size, and set against HSE06's band edges", "program": "VASP 6.6.1, with our DFT code for the band edges and the permittivity, and pydefect 0.10.1 for the correction"}, "notes": ["Charges from +2 to −2 were calculated, in a supercell of 48 atoms whose images lie 10.7 Å apart. There, at one mean-value k-point, away from Γ, VASP relaxed 16 defect structures with PBEsol, and then, with r²SCAN, the best at each charge that the defect held. A relaxation stops, often at its first step in the second functional, once it is predicted to gain under 4 meV more in the first or 8 meV in the second, and that gain is counted. One that runs out of steps may have up to 50 meV left. The size correction (after Kumagai and Oba) uses a static permittivity of 17 to 21 by axis.", "Aligned by the mean electrostatic potential, HSE06's valence-band top lies 0.28 eV below r²SCAN's, and its conduction-band bottom 0.09 eV above r²SCAN's, whose gap is 1.94 eV with the supercell's settings. The 4f electrons of Tb are held in the core, so any band edge, level or trapping that they would bring is left out. Unless it is said below, a deep level stays put while those edges move, so its depth changes by that edge's shift.", "Each charge's spin was chosen at a k-point that splits degenerate levels, and in PBEsol unless another came close there, so a higher one may be the true one. Only its likeliest places were calculated, so a lower one may have been missed. Only the nearest neighbours are listed, so longer bonds may be left out.", "The remaining notes are on the crystal's structure and ground state.", "Tb is calculated as trivalent, with its 4f electrons held in the core, so their moment and levels are left out. Its PAW file is pslibrary's, regenerated with an added f projector that was set by agreement with VASP.", "The gap in r²SCAN is typically 20 to 30% too narrow, by our tests."], "caution": "Some of these results are doubtful; see the notes after them.", "values": {"host_band_gap_eV": 2.31, "stable_charges": [2, 0, -2], "further_charges_may_be_stable": true, "transition_levels": [{"charges": "+2/0", "above_valence_band_eV": 0.41, "below_conduction_band_eV": 1.9}, {"charges": "0/-2", "above_valence_band_eV": 2.17, "below_conduction_band_eV": 0.13}], "formation_energy_with_fermi_level_at_valence_band_top_eV": {"+2": 0.84, "+1": 1.3, "0": 1.65, "-2": 6.0}, "formation_energy_with_fermi_level_in_mid_gap_eV": 1.65, "growth_for_these_energies": {"favours_the_defect": "most", "chemical_potentials_from_elements_at_0_K_eV": {"Se": 0.0}, "in_equilibrium_with": ["elemental Se"]}, "opposite_growth": {"chemical_potentials_from_elements_at_0_K_eV": {"Se": -3.01}, "in_equilibrium_with": ["solid Li₂Se from the Materials Project", "solid Li₃Tb₅Se₈ from Alexandria"], "adds_to_formation_energy_eV": 3.01}, "capture_of_a_carrier": {"charge_before": 2, "captures": "electron", "zero_phonon_line_eV": 1.84, "relaxation_energy_eV": 1.06, "mean_phonon_energy_meV": 19, "huang_rhys_factor": null, "classical_barrier_to_nonradiative_capture_eV": 0.15, "emission_peak_if_radiative_eV": 0.79, "emission_width_at_300_K_eV": 0.56}}, "structure": {"cell": {"a": 4.074, "c": 19.484}, "sites": [["Li", "3a", 0, 0, 0], ["Tb", "3b", 0, 0, 0.5], ["Se", "6c", 0, 0, 0.2507]], "relaxed_in": "r²SCAN", "starting_structure": "a calculated one from the Materials Project"}, "ground_state": {"method": "r²SCAN", "program": "our DFT code", "energy_above_hull_meV_per_atom": 0, "magnetic_order_without_4f_moments": "none"}, "notes_on_the_results": {"notes": ["The level (+2/0) takes more than one electron at once, but there the charge +1 lies 0.06 eV higher, so near that a negative U isn't shown. The level (0/−2) takes more than one electron at once (negative U), and there the charge −1 lies 0.26 eV higher with its hole self-trapped (and its self-interaction taken out).", "At a charge of −2, it has 1 Li at 2.29 Å and 3 Tb at 2.74 Å, and one Li atom has moved 0.9 Å away from it. At a charge of 0, it has 1 Se at 2.35 Å, 1 Li at 2.46 Å and 1 Tb at 2.75 Å, and one Se atom has moved 1.2 Å away from it. At a charge of +2, it has 3 Se at 2.49 to 2.57 Å, 1 Li at 2.50 Å and 1 Tb at 2.96 Å, and one Li atom has moved 1.0 Å away from it.", "At a charge of +2 the defect can capture an electron from the conduction-band bottom, which frees 1.84 eV. The atoms then move, by 15.7 amu^½ Å in mass-weighted distance, and give 1.06 eV to phonons, so the emission peaks at 0.79 eV. Of that relaxation, 0.21 eV is the correction for the cell's size, mostly for the ions' polarisation beyond it. The motion and its forces are only those within the cell. By the forces that set off that motion, the phonons' mean energy is 19 meV, and so the Huang–Rhys factor is 55. That makes the band 0.34 eV wide at half its height in the cold, and 0.56 eV at 300 K. The two states' parabolas cross 0.15 eV up, which is the classical barrier to capture without light. Any error in HSE06's gap passes into these energies. This capture is at the level (+2/+1), 0.46 eV above the valence-band top and 1.84 eV below the conduction-band bottom. That isn't among the levels above, since the state at a charge of +1 misses being stable by 0.06 eV where it comes nearest. In that state, with one unpaired electron and 54% of the atoms' spin on two Se, it has 1 Se at 2.31 Å and 1 Li at 2.47 Å, and one Se atom has moved 1.2 Å away from it. Stiff modes rule the phonons' mean energy, and far softer ones the atoms' motion, so that Huang–Rhys factor can't be trusted. In our tests in GaN, this method's emission peaks were 0.15 to 0.9 eV too low.", "That near the conduction-band bottom, and at so high a charge, (0/−2) may not lie in the gap at all, given the error of the correction for the cell's size. Not every starting structure settled in the search for a distortion that traps a hole at a charge of −2, so a lower state at a charge of −1 may have been missed.", "With the Fermi level at the valence-band top, the formation energy is 4.08 eV at a charge of −1. By these runs that charge is never stable.", "The remaining notes are on the crystal's structure and ground state.", "Learned potentials relaxed some other structures of this formula and put them higher, and DFT didn't calculate them, so one may still be lower."], "on_the_method": {"known_error": "This sort of defect wasn't checked systematically, but donors' levels deeper than 0.1 eV were 0.4 eV from measured ones on average, and anion vacancies' 0.6 eV; formation energies were 0.5 eV off for Schottky and Frenkel pairs, nearly all in halides, and a like calculation of neutral oxygen vacancies was 0.8 eV off."}}, "run_times": {"this_property": ["Our DFT code, r²SCAN single point (4 atoms, 108 k-points): 7 s on 4 vCPUs (AMD EPYC).", "Our DFT code, HSE06 single point with band energies (4 atoms, 108 k-points, bands at 1 k-point): 25 s on 16 vCPUs (AMD EPYC).", "Our DFT code, r²SCAN single point with band energies (4 atoms, 196 k-points, bands at 4 k-points): 8 s on 4 vCPUs (AMD EPYC).", "Our DFT code, r²SCAN DFPT Γ-point phonons, permittivity and Born charges with their ground state (4 atoms, 108 k-points, 864-point k-mesh for the field's response in a reduced basis, 1,176-point k-mesh for the sum of the electric susceptibility): 3.1 min on 4 vCPUs (Intel Xeon 6975P-C).", "Our DFT code, r²SCAN DFPT Γ-point phonons with their ground state (4 atoms, 392 k-points): 1.7 min on 4 vCPUs (Intel Xeon 6975P-C).", "pydefect, finite-size charge corrections, 25 runs: 1 to 4 s each on 4 vCPUs, summing to 58 s.", "Its runs, timed or not, include those on the perfect crystal, and any on an element, but not those behind its hull of competing phases."]}}